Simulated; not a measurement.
{"film": "amorphous InGaZnO₄ of low density (4.75 g/cm³)", "defect": "one H in an oxygen vacancy", "series": "Single H atoms in oxygen vacancies in amorphous InGaZnO₄ of low density (4.75 g/cm³), from site to site", "method": "Plane-wave PAW DFT in our DFT code, at the one k-point (¼, ¼, ¼) and at the film's own fixed lattice. r²SCAN found the structures, with the middle of a smooth cutoff at 330 eV in the searches and then at 540 eV. HSE06, DD-PBE0 and HISS are single points at those structures, at 510 eV. DD-PBE0 has 1/ε∞ = 0.337 of exact exchange, by the film's calculated ε∞, and HISS is a double range-separated hybrid. An even number of electrons was relaxed without spin, and then tested for a lower magnetic state in r²SCAN, but in the hybrids only at saddles with a narrow gap. \"HSE06, relaxed\" is no single point, but has each structure converged again in HSE06. At each charge DFT relaxed starting structures about the site, and for a full shell that stayed there a learned potential proposed more. The lowest form at the site was taken, which needn't be the lowest in the cell. Where hops were searched, it then settled, step by step, into any lower minimum that it reaches with its electrons kept, either over less than 0.2 eV or, if that minimum is no hop away, by a way no higher than its lowest hop. Values are for the settled form unless they say otherwise. Only forms with the H on metal were searched, and a hydroxyl beside trapped electrons may lie lower. Further electrons count as the defect's if a metal within 4.2 Å of the H has a good share of them, so their trap may be a new bond beside it. Some starts at −1 moved metals or an O by 1 to 3 Å to make room for one, and how fast such a form arises is unknown. The learned potential followed up only the first round of those starts, and only where that gave a new or lower form. A formation energy has the Fermi level at the conduction edge, counts O from ½O₂ and H from ½H₂ at rest, and has Kumagai and Oba's correction for a charge's images. A level (q/q′) is the Fermi level at which those charges tie. Levels are counted from the same method's conduction edge in the perfect cell, with its atoms at rest, so a negative one is in the gap and a positive one in the band. That edge is at Γ, from a 2×2×2 mesh. Electrons that spread over more than a quarter of the atoms are the band's, and give no value. Atoms' shares and charges, lengths and harmonic wavenumbers are r²SCAN's. A free energy adds the ideal gas and three modes for each atom that comes or goes, and no other change in the film's vibrations or edges. To see whether the glass itself had relaxed, each full shell's form was undone, with any missing O put back in the best of up to 25 holes. A form one hop away wasn't, and may include such a gain. It's the end of one of the lowest few hops, and others may end lower. In, Ga and Zn count as bonded to O within 2.65, 2.35 and 2.5 Å, and to H within 2.45, 2.2 and 2.25. A bond to O is broken or made if it passes that by 0.15 Å on both sides. Coordinates are in Å from the O, the vacant site, the H or the middle of two H.", "film's_making": "The film is modelled by 8 cubic, periodic and stoichiometric cells of 168 atoms, with no surface and no hydrogen of their own. A learned potential cooled each from a melt, at 10 K/ps from 1,900 to 700 K, in a swollen box that it then released, which left it less dense, with wider voids. r²SCAN relaxed the cells to zero pressure, though a cube keeps a shear stress of about 1 GPa, and aged them: it put a vacancy (neutral, and +2) or a proton at each O, or a hydride beside each metal atom, relaxed, undid that and relaxed again, and kept any form that was over 0.04 eV lower with no O–O or metal–metal bond. A wider search can still find lower ones. A sputtered or ALD film isn't made so, and its structure may differ.", "known_errors": "At 34 sites r²SCAN's search was repeated with twice the effort and another seed. Of their 60 forms, 49 kept their energy within 0.05 eV. Seven came out lower, by up to 0.4 eV (about 30% of r²SCAN's gap), and four higher, by up to 0.75. Forms in five compositions were relaxed again in cells eight times as large, in r²SCAN at the lower cutoff and with no new search. Some bare vacancies then gave their electrons to the band, and fell by 0.4 to 1.5 eV (30% of r²SCAN's gap or more), so the small cell can hold forms that a film wouldn't. They were all three neutral ones whose filled level lay within 0.3 eV of the conduction edge, three of 13 from there to 0.7, and seven of nine at +1 within 0.6, but none of 13 deeper forms. With electrons kept at the defect, 39 levels moved by 0.05 eV (root mean square; 4% of that gap), and 81 formation energies by 0.06, but 20 others, in which more than five atoms move over 0.5 Å, by 0.18 (15%). At the same structures, 16 r²SCAN levels differed in VASP by 0.04 eV, and 40 formation energies by 0.07 (root mean squares; 3 and 5% of the gap). From each method's conduction edge, 29 levels lay on average 0.57 eV higher in r²SCAN than in the RPA with G₀W₀'s edge, and 0.40 higher in HSE06 (19 and 14% of G₀W₀'s gap). DD-PBE0's and HISS's differed from the RPA's by 2 and 5% of it (root mean squares), though their gaps are 17% wider. Those tests were made before starts that rearrange the film were added at −1. With about twice the starts, that form's energy then stayed within 0.05 eV at 11 of 16 sites, fell at two, by up to 0.7 eV (about half of r²SCAN's gap), and rose at three, by up to 0.5. In cells eight times as large, 20 forms with two electrons trapped beside one H were relaxed again too. Five of the nine whose filled level lay over r²SCAN's conduction edge or within 0.3 eV of it gave them to the band, but none of 11 deeper ones. With their electrons kept, their levels moved by 0.05 eV (root mean square; 3% of r²SCAN's gap). ", "lab_check": "We found no measured thermodynamic level or formation energy of this defect in an amorphous film, so those and their trends with composition are unchecked. In crystalline ZnO, r²SCAN makes H on an O site a shallow donor, as is observed. Five of hydrogen's harmonic wavenumbers in crystalline ZnO and In₂O₃ were 5.3% from measured ones in r²SCAN (root mean square, with the stretches' anharmonicity taken out), which just misses our bar of 5%. This defect's two were 8% low and 5% high. HSE06's gap of amorphous InGaZnO₄ is 21% under measured ones, and DD-PBE0's and HISS's are 8 to 9% over.", "cell": {"atoms": "In24 Ga24 Zn24 O96", "side_Å": 13.92, "film's_density_g/cm³": 4.75}, "site": "cell 1, site 100 (InGaZn2), an O that was chosen at random, apart from its cell's others", "that_O_in_the_perfect_film": {"its_metals_(and_how_many_O_each_has)": "Ga at 1.91 Å (5 O), Zn at 1.95 Å (4 O), Zn at 1.95 Å (5 O), In at 2.26 Å (5 O)", "Bader_charge_e": -1.31, "electron's_potential_energy_over_the_mean_at_O_eV": 0.35, "atoms_within_3.5_Å_xyz": "O 0.00 0.00 0.00; Ga 0.56 -1.82 -0.08; Zn -1.17 -0.04 -1.56; Zn -0.01 1.33 1.43; In 1.82 0.73 -1.13; O -1.31 -2.11 -0.81; O 0.48 -0.07 -2.58; O 2.45 -1.06 -0.07; O 1.72 2.09 0.47; O 0.92 0.00 2.70; O 0.58 -2.49 1.67; Zn 2.22 -1.12 1.91; O -2.01 1.67 1.78; O -2.65 1.13 -1.47; O -1.95 -1.12 2.47"}, "cell's_gap_eV": {"r²SCAN": 1.61, "HSE06": 2.76, "DD-PBE0": 4.31, "HISS": 3.64, "HSE06, relaxed": 2.82}, "calculated_static_permittivity_in_the_correction": 8.0, "charges": [{"charge": "+1", "starting_structures": "28", "hydrogen_is": "H on metal", "hydrogen": [{"nearest_O_Å": 2.562, "its_metals": "Zn at 1.65 Å (3 O), Zn at 1.68 Å (4 O)", "Bader_charge_e": -0.46}], "from_the_chosen_site_Å": 0.52, "film's_change": {"furthest_move": "In by 0.58 Å", "move_over_0.5_Å": "1 In", "bonds_broken": "1 In–O", "bonds_made": "1 In–O"}, "atoms_within_3.5_Å_xyz": "H 0.00 0.00 0.00; Zn -0.71 -0.09 -1.48; Zn 0.41 1.22 1.08; Ga 1.03 -2.21 -0.38; O -0.78 -2.23 -0.99; O 1.35 -0.18 2.31; O -1.64 1.56 1.54; O 0.84 -0.22 -2.60; O 2.10 1.81 0.07; O 2.54 -1.14 -0.39; O -1.51 -1.26 2.23; O -2.24 1.00 -1.69; In 2.48 0.57 -1.58; O 1.02 -2.69 1.41; In -2.31 -2.34 0.60; Ga 0.20 -1.63 2.92; Zn 2.70 -1.30 1.54", "H's_wavenumbers_cm⁻¹": [1767, 849, 620], "formation_energy_eV": {"r²SCAN": 2.8, "HSE06": 2.85, "DD-PBE0": 3.5, "HISS": 3.33, "HSE06, relaxed": 2.87}, "of_which_the_images'_correction_in_r²SCAN_eV": 0.13, "to_add_for_a_free_energy_eV": {"for its O, against 0.2 bar of O₂": {"100 °C": -0.4}, "for its H, against 0.05 bar of H₂": {"100 °C": 0.32, "250 °C": 0.44}, "note": "Those two gases can't be in equilibrium together. In H₂, water sets a far lower potential for O, which wasn't calculated."}}, {"charge": "0", "starting_structures": "11, of which 8 gave electrons to the conduction band", "hydrogen_is": "H on metal", "hydrogen": [{"nearest_O_Å": 2.543, "its_metals": "Zn at 1.62 Å (4 O), Zn at 1.65 Å (3 O)", "Bader_charge_e": -0.47}], "trapped_electrons": {"of_the_highest_filled_level": "In with 4 O has 25% (and gains 0.37 e), In with 5 O has 13% (and gains 0.22 e)", "closest_of_those_metals": "In–In at 3.53 Å, against 3.56 in the perfect film"}, "from_the_chosen_site_Å": 0.49, "film's_change": {"furthest_move": "O by 2.95 Å", "move_over_0.5_Å": "2 O, 2 Zn and 2 In", "bonds_broken": "4 In–O", "bonds_made": "1 In–O and 2 Zn–O"}, "trapped_electrons'_Kohn–Sham_level_eV": {"r²SCAN": -0.5, "HSE06": -1.02, "DD-PBE0": -2.3, "HISS": -1.51, "HSE06, relaxed": -1.02}, "formation_energy_eV": {"r²SCAN": 4.49, "HSE06": 4.32, "DD-PBE0": 4.39, "HISS": 4.57, "HSE06, relaxed": 4.31}}, {"charge": "−1", "starting_structures": "119, of which 75 gave electrons to the conduction band, 3 trapped their charge elsewhere in the film and 1 went to another place or bonding", "hydrogen_is": "H on metal", "hydrogen": [{"nearest_O_Å": 2.655, "its_metals": "Zn at 1.63 Å (4 O), Zn at 1.65 Å (3 O)", "Bader_charge_e": -0.47}], "trapped_electrons": {"of_the_highest_filled_level": "In with 3 O has 31% (and gains 0.85 e), Zn with 4 O has 10% (and gains 0.15 e)", "closest_of_those_metals": "In–Zn at 2.92 Å, against 3.49 in the perfect film"}, "from_the_chosen_site_Å": 0.52, "film's_change": {"furthest_move": "O by 1.29 Å", "move_over_0.5_Å": "2 O and 1 Zn", "bonds_broken": "2 In–O and 1 Zn–O", "bonds_made": "2 In–O, 1 Ga–O and 1 Zn–O"}, "atoms_within_3.5_Å_xyz": "H 0.00 0.00 0.00; Zn 0.28 1.09 1.18; Zn -0.82 -0.35 -1.39; O 0.79 -0.39 -2.50; O -0.68 -2.41 -0.93; O 2.04 1.73 0.20; O 1.22 -0.33 2.38; Ga 1.09 -2.47 -0.29; In 2.36 0.45 -1.42; O -1.75 1.42 1.71; O 2.53 -1.29 -0.27; O -2.43 0.71 -1.32; O -1.62 -1.48 2.19; Zn 2.60 -1.45 1.69; O 1.03 -2.91 1.51; Ga 0.08 -1.84 2.91", "H's_wavenumbers_cm⁻¹": [1904, 762, 564], "trapped_electrons'_Kohn–Sham_level_eV": {"r²SCAN": -0.36, "HSE06": -0.91, "DD-PBE0": -2.14, "HISS": -1.31, "HSE06, relaxed": -1.01}, "formation_energy_eV": {"r²SCAN": 4.19, "HSE06": 3.88, "DD-PBE0": 3.45, "HISS": 4.04, "HSE06, relaxed": 3.84}, "of_which_the_images'_correction_in_r²SCAN_eV": 0.14, "to_add_for_a_free_energy_eV": {"for its O, against 0.2 bar of O₂": {"100 °C": -0.4}, "for its H, against 0.05 bar of H₂": {"100 °C": 0.31}, "note": "Those two gases can't be in equilibrium together. In H₂, water sets a far lower potential for O, which wasn't calculated."}}], "level_(+1/−1)_from_the_conduction_edge_eV": {"r²SCAN": 0.69, "HSE06": 0.52, "DD-PBE0": -0.03, "HISS": 0.36, "HSE06, relaxed": 0.48}, "stable_charge_at_the_conduction_edge,_before_any_hop": {"r²SCAN": "+1", "HSE06": "+1", "DD-PBE0": "−1", "HISS": "+1", "HSE06, relaxed": "+1"}, "those_methods_agree_on_it": false, "formation_energy_of_this_site's_vacancy_with_no_H,_before_any_settling_elsewhere,_by_charge_eV": {"+2": {"r²SCAN": 2.8, "HSE06": 3.2, "DD-PBE0": 4.6, "HISS": 4.24, "HSE06, relaxed": 3.25}, "0": {"r²SCAN": 3.73, "HSE06": 3.48, "DD-PBE0": 3.66, "HISS": 3.87, "HSE06, relaxed": 3.46}}, "energy_of_filling_it_from_H₂,_for_each_H,_with_electrons_at_the_conduction_edge_eV": {"from charge 0 to +1": {"r²SCAN": -0.93, "HSE06": -0.63, "DD-PBE0": -0.16, "HISS": -0.54, "HSE06, relaxed": -0.58}, "from charge +2 to +1": {"r²SCAN": 0.0, "HSE06": -0.35, "DD-PBE0": -1.09, "HISS": -0.91, "HSE06, relaxed": -0.38}}, "notes": ["At charge 0, in r²SCAN, the highest filled level lies over the conduction edge or within 0.6 eV of it, so in a larger cell the band may take its electrons."], "note_on_the_runs": "A run of rough relaxations has up to four, with the time of all and the steps of the longest.", "run_times": ["rough r²SCAN relaxations of a search, in our DFT code, 14 runs (168 atoms): 63 to 494 s each on 8 vCPUs (AMD EPYC, Intel Xeon).", "relaxations with a learned potential, and not DFT, 2 runs (168 atoms): 6 to 7 s each on one shared H100.", "rough r²SCAN relaxations of a search, in our DFT code, 49 runs (168 atoms): 194 to 2,317 s each on 4 vCPUs (AMD EPYC, AMD EPYC 9755, Intel Xeon).", "r²SCAN relaxation and single point, in our DFT code, 4 runs (168 atoms): 353 to 900 s each on 8 vCPUs (AMD EPYC, AMD EPYC 9755, Intel Xeon).", "single points in HSE06, DD-PBE0, HISS, with the search for lower states, in our DFT code, 3 runs (168 atoms): 54 to 149 s each on one H100.", "HSE06 relaxation and single point, in our DFT code, 3 runs (168 atoms): 30 to 74 s each on one H100.", "single points in HSE06, DD-PBE0, HISS, with the search for lower states, in our DFT code, 2 runs (168 atoms): 44 to 56 s each on one H200.", "HSE06 relaxation and single point, in our DFT code, 2 runs (168 atoms): 23 to 29 s each on one H200.", "r²SCAN force constants by finite differences, in our DFT code, 3 runs (168 atoms): 292 to 398 s each on 8 vCPUs (AMD EPYC, AMD EPYC 9755).", "the molecule O₂ in each method, in our DFT code (2 atoms): 75 s on one H200.", "the molecule H₂ in each method, in our DFT code (2 atoms): 55 s on one H200.", "rough r²SCAN relaxations of a search, in our DFT code (168 atoms): 8 s on one H200.", "r²SCAN relaxation and single point, in our DFT code (168 atoms): 14 s on one H200.", "single points in r²SCAN, HSE06, DD-PBE0, HISS, with the search for lower states, in our DFT code (168 atoms): 162 s on one H200.", "single points in HSE06, with the search for lower states, in our DFT code (168 atoms): 43 s on one H200."]}